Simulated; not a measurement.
{"formula": "ZnSb2O6", "space_group": "P4_2/mnm", "property": "an insulator's gap by self-consistent GW, the same whatever the starting functional", "method": {"name": "QSGW, starting from the crystal as relaxed in r²SCAN", "program": "VASP 6.6.1; our DFT code", "as_run": ["QSGW, by VASP on top of our DFT code's G₀W₀, on the structure that r²SCAN relaxed in our DFT code, without spin–orbit coupling or phonons. Starting from HSE06, the levels and orbitals are iterated in both G and the screening."], "by_quantity": ["band gap, least direct gap: QSGW"], "in_general": "Quasiparticle self-consistent GW iterates the levels and orbitals until they reproduce themselves, so it doesn't depend on the starting functional. Its screening lacks the attraction between electrons and holes and is too weak, so its gaps were 0.55 eV wider than measured ones on average over 154 crystals (Großmann and colleagues, 2025). Spin–orbit coupling and phonons, which both narrow gaps, are left out. Our DFT code calculates the first step and VASP the further cycles. Our own scripts extrapolate the first step in plane waves and k-points, add the cycles' change, corrected for their coarse mesh, and interpolate onto denser bands."}, "notes": ["QSGW, by VASP on top of our DFT code's G₀W₀, on the structure that r²SCAN relaxed in our DFT code, without spin–orbit coupling or phonons. Starting from HSE06, the levels and orbitals are iterated in both G and the screening."], "structure": {"cell": {"a": 4.682, "c": 9.294}, "sites": [["Zn", "2a", 0, 0, 0], ["Sb", "4e", 0, 0, 0.3322], ["O", "4f", 0.3111, 0.3111, 0], ["O", "8j", 0.3007, 0.3007, 0.3267]], "relaxed_in": "r²SCAN", "starting_structure": "a measured one from the Crystallography Open Database"}, "values": {"band_gap_by_QSGW_in_eV": 4.52, "least_direct_gap_by_QSGW_in_eV": 4.58}, "notes_on_the_results": {"notes": ["Band gap by QSGW: 4.52 eV, indirect, from a point near k = (0.43, 0, 0) to Γ. The least direct gap is 4.58 eV, at Γ. Here k is in the reciprocal axes of the conventional cell.", "Between the two edge states HSE06 gives a gap of 2.82 eV, one step of GW from it gives 3.71 and QSGW gives 4.52.", "Spin–orbit coupling changes r²SCAN's gap by under 0.02 eV, which isn't included."], "on_the_method": {"caveats": ["The numerical error is about ±0.13 eV, its largest part from the cycles' basis."], "uncertainty_of_the_calculation": {"band gap": "0.13 eV"}}}, "run_times": {"this_calculation": ["Our DFT code, G₀W₀@HSE06 quasiparticle energies with their ground state (18 atoms, 18 k-points, 541 bands, 100 eV screening cutoff): 56 s on 4 vCPUs (AMD EPYC).", "Our DFT code, G₀W₀@HSE06 quasiparticle energies with their ground state (18 atoms, 32 k-points, 541 bands, 100 eV screening cutoff): 55 s on 16 vCPUs (AMD EPYC).", "Our DFT code, G₀W₀@r²SCAN quasiparticle energies with their ground state, 3 runs (18 atoms, 4 k-points): from 17 s (541 bands, 100 eV screening cutoff) to 46 s (1,078 bands, 165 eV screening cutoff) on 4 vCPUs (Intel Xeon), summing to 93 s.", "Our DFT code, G₀W₀@r²SCAN quasiparticle energies with their ground state (18 atoms, 4 k-points, 2,037 bands, 260 eV screening cutoff): 44 s on 16 vCPUs (Intel Xeon).", "Our DFT code, r²SCAN single point with band energies, 2 runs (18 atoms, 75 k-points): 6 s (bands at 2 k-points) and 11 s (bands at 8 k-points) on 4 vCPUs.", "Our DFT code, r²SCAN+SOC single point with band energies (18 atoms, 75 k-points, with a search for the band edges over many further k-points): 13 s on 16 vCPUs (Intel Xeon)."]}}